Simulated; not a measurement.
{"subject": "A step of wet etching: the Ge–H bond of GeH₃–H, attacked in water by peracetic acid, as an oxidant, with 3 further water molecules", "context": "The molecule can be a dissolved product of etching. The etchant is met in mixtures of HF, H₂O₂ and acetic acid. Clusters and etchants are crossed systematically, so this needn't be a workable etch, and one step's rate isn't a film's etch rate.", "cluster_smiles": "[GeH3:1][H:2]", "etchant_smiles": "[OH:3][O:4]C(C)=O", "numbered_atoms": "1 is the centre, 2 leaves it, and 3 or an atom like it attacks, and parts from 4. Protons on N, O, S and halogens are free to move, so the names are of the starting forms.", "total_charge": 0, "method": {"search": "A learned potential (OrbMol-v2), with a correction for the solvent that we fitted to DFT, searched at random for the complexes, intermediates and saddles, with protons passing directly or by way of the other molecules. It kept only paths on which the named etchant breaks the named bond, though a water may bind the centre too, and which leave the cluster's other bonds whole. So an attack by another of the molecules, on another bond or on a capping group may be faster. Most of that search ran on a quicker network that we taught to copy the potential, which then refined the lowest. All structures are closed shells, so no path by way of radicals, or of the solid's own electrons and holes, was searched.", "structures_and_vibrations": "B3LYP-D4 in PySCF, in a C-PCM continuum of water with SMD's radii (but at least 2 Å for metals), then converged the lowest candidates, followed each saddle downhill to both its ends by relaxations in short steps, and gave the vibrations, by differences of its forces. Its basis is def2-SVP on H to F, and def2-TZVP on heavier atoms without the main groups' f functions, with diffuse functions on N, chalcogens and halogens. Every structure, vibration and energy here is from DFT or beyond. ", "energies": "Final energies are single points by PySCF, in the def2-TZVPD basis with density fitting, in SMD's continuum of water at 25 °C, with SMD18's radii for Br and I and at least 2 Å for each metal. Elements past Kr have def2's scalar-relativistic core potentials, and there is no other relativity, no spin–orbit coupling and no counterpoise correction. The second continuum is C-PCM, with 1.2 times the van der Waals radii (1.32 Å for H, and at least 2.4 Å for metals) and no surface tensions. The values in a vacuum are on the same structures. There most ions with two or more negative charges don't bind their last electrons, which only the basis holds in. CCSD(T) is a composite estimate of its basis limit in a vacuum, with ωB97M-V's solvation energy added: Hartree–Fock in quadruple zeta, MP2's correlation extrapolated from triple and quadruple zeta (both by PySCF), and Psi4's DLPNO-CCSD(T) less its local MP2 in triple zeta, with its normal cut-offs, but for a tight one on pairs and looser ones on triples. The bases are jun-cc-pV(n+d)Z for H, B to F and Al to Cl, cc-pwCVnZ for the d block, and aug-cc-pwCVnZ less its highest diffuse shell for the heavier p block, with core potentials from Cu on. The d block's outer cores and the heavier p block's d shells are correlated, and other cores are frozen. On 14 small reactions of ours, the local approximation was 0.014 eV (0.6% of their mean size) from canonical CCSD(T) on average, and at most 0.04 eV (3%), and bound every complex a little too weakly.", "charges_and_bond_orders": "Charges, Wiberg's bond orders (both in intrinsic atomic orbitals) and frontier levels are ωB97M-V's in SMD. Atoms are numbered by their lines in that point's own structure, and angles are in degrees.", "free_energies": "A free energy adds to each method's energy the zero-point and thermal terms of a rigid rotor and harmonic oscillator, with Grimme's free-rotor entropy for soft modes, at 1 mol/L. Each state is the lowest arrangement that was found for it, with no symmetry number or entropy of conformers, so values are for one bond. Changes of conformer and of hydrogen bonds, the moves of protons away from an intermediate's centre or within the reactants' and products' complexes, and a metal's uptake of water are all taken to be fast.", "barriers_and_rates": "The barrier is the largest rise in free energy along the path, from the separate reactants, their complex, or any intermediate that is reached before that rise's top. B3LYP-D4, with estimated thermal terms, judges which minima off the path are so reached. But where such a minimum seemed deep enough to raise the barrier, and its way in lay within about 30 kJ/mol of that top, ωB97M-V at 25 °C settles it for all methods. Every method's barrier is along the path that is lowest by ωB97M-V, which needn't be its own lowest. Rates are Eyring's, with no tunnelling or recrossing. The continuum is that of pure water at 25 °C at every temperature, which is a rough stand-in for a hot or concentrated bath, and its own entropy is counted in the energy. Bringing molecules together costs a gas's entropy here, so a barrier from the separate reactants probably grows too fast with temperature, by roughly 15 kJ/mol in 100 K, and these rates give no reliable activation energy."}, "known_errors": "These calculations missed their check against measurements, in every method. On 31 measured rates of molecules in water, ωB97M-V's barriers are 13 kJ/mol (17%) off on average, which is over a hundredfold in rate. It orders 49 of 53 clearly different pairs of molecules' rates rightly, but its differences are about as far off as the measured ones are large. Against 19 etch rates of Si, Ge and their compounds, each taken as one site's barrier, it's 27 kJ/mol (30%) off, and orders only 16 of 21 clear pairs rightly, so it doesn't predict selectivities. Its 22 activation energies are 30 kJ/mol (51%) too low on average. No molecule tested an oxidation, fluoride's attack on Si, or any bond of Si or Ge but Si–O, and nothing tested HfO₂, ZrO₂, a low-k film or any III–V compound but AlN. For bonds of Ge, ωB97M-V rightly makes SiGe slower than Si in TMAH, but with a barrier 40 kJ/mol (46%) too high. That of Ge in H₂O₂ is 57 (83%) too high, which wrongly makes it slower than Si there, though it really etches far faster. In our oxidations by peroxides, ωB97M-V is on average 14 kJ/mol (about 12% of the barrier) above CCSD(T) at 100 highest saddles whose O–O is over 1.7 Å, by up to 49, but on average level with it at 292 shorter ones. So a barrier with a long O–O is probably too high, and its choice between two mechanisms with unlike O–O lengths is unreliable. The products' complex is the lowest oxidised form that was found, which may lie further steps beyond the last saddle. In our own tests, three new searches in place of the one, with an earlier and less thorough way of following them up, moved 102 barriers by 4 kJ/mol (6%) on average, 13 of them by over 10, and by at most 26. Converging and vibrating the structures again in a triple-zeta basis on every atom moved 21 smaller cases' barriers by 1.2 kJ/mol (1.4%) on average, and by at most 4. The forces leave out the grid's response. Adding it, on a finer grid, moved 34 structures' free energies by 0.3 kJ/mol on average (0.4% of a typical barrier), and by at most 3.", "separate_reactants": {"about": "The zero of every level is the cluster alone at 1 mol/L, and the etchant together with its waters at 1 mol/L, each in the continuum.", "cluster": {"centre": "Ge1", "centre's_charge": 0.4, "centre's_neighbours": [{"atoms": "Ge1–H2", "group": "H, which leaves", "length_ang": 1.539, "bond_order": 0.97, "charge": -0.1}, {"atoms": "Ge1–H3", "group": "H", "length_ang": 1.539, "bond_order": 0.97, "charge": -0.1, "angle_from_the_leaving_atom": 110}, {"atoms": "Ge1–H4", "group": "H", "length_ang": 1.539, "bond_order": 0.97, "charge": -0.1, "angle_from_the_leaving_atom": 109}, {"atoms": "Ge1–H5", "group": "H", "length_ang": 1.539, "bond_order": 0.97, "charge": -0.1, "angle_from_the_leaving_atom": 109}], "highest_filled_eV": -11.562, "lowest_empty_eV": 1.465}, "etchant_with_its_waters": {"molecules": "C₂H₄O₃ + 3 H₂O", "highest_filled_eV": -11.032}}, "mechanism": "oxidation in one step", "lowest_path_found": [{"point": "the reactants' complex", "molecules": "C₂H₄O₃ + GeH₄ + 3 H₂O", "free_energy_at_25_C_kJ_per_mol": {"ωB97M-V": 21.3, "PBE0-D3(BJ)": 20.4, "r²SCAN-D4": 21.5, "LC-ωPBE-D3(BJ)": 20.3, "ωB97M-V in C-PCM": 32.2}, "energy_without_thermal_terms_by_ωB97M-V_kJ_per_mol": -18.7, "centre": "Ge1", "centre's_charge": 0.38, "centre's_neighbours": [{"atoms": "Ge1–H2", "group": "H, which leaves", "length_ang": 1.537, "bond_order": 0.97, "charge": -0.1}, {"atoms": "Ge1–H11", "group": "H", "length_ang": 1.54, "bond_order": 0.97, "charge": -0.09, "angle_from_the_leaving_atom": 109}, {"atoms": "Ge1–H12", "group": "H", "length_ang": 1.539, "bond_order": 0.98, "charge": -0.09, "angle_from_the_leaving_atom": 109}, {"atoms": "Ge1–H13", "group": "H", "length_ang": 1.536, "bond_order": 0.97, "charge": -0.1, "angle_from_the_leaving_atom": 110}], "imaginary_modes_counted_as_real_per_cm": ["13i"]}, {"point": "saddle 1", "what": "Between the two ends of its descents, Ge1–O3 forms, H2–O4 forms, Ge1–H2 breaks and O3–O4 breaks.", "unstable_mode_per_cm": "809i", "that_mode_mostly_changes": ["Ge1–H2", "O3–O4"], "free_energy_at_25_C_kJ_per_mol": {"ωB97M-V": 136.0, "PBE0-D3(BJ)": 105.0, "r²SCAN-D4": 71.7, "LC-ωPBE-D3(BJ)": 156.6, "ωB97M-V in C-PCM": 146.8}, "energy_without_thermal_terms_by_ωB97M-V_kJ_per_mol": 102.3, "centre": "Ge1", "centre's_charge": 0.48, "centre's_neighbours": [{"atoms": "Ge1–H2", "group": "H, which leaves", "length_ang": 1.643, "bond_order": 0.64, "charge": 0.02}, {"atoms": "Ge1–O3", "group": "OH(O)", "length_ang": 2.975, "bond_order": 0.12, "charge": -0.43, "hydrogen_bonds_accepted": 0, "angle_from_the_leaving_atom": 7}, {"atoms": "Ge1–H11", "group": "H", "length_ang": 1.535, "bond_order": 0.96, "charge": -0.08, "angle_from_the_leaving_atom": 105}, {"atoms": "Ge1–H12", "group": "H", "length_ang": 1.533, "bond_order": 0.97, "charge": -0.08, "angle_from_the_leaving_atom": 107}, {"atoms": "Ge1–H13", "group": "H", "length_ang": 1.536, "bond_order": 0.96, "charge": -0.07, "angle_from_the_leaving_atom": 105}], "other_changing_bonds": [{"atoms": "O3–O4", "length_ang": 1.755, "bond_order": 0.6}]}, {"point": "the products' complex", "molecules": "C₂H₄O₂ + GeH₄O + 3 H₂O", "free_energy_at_25_C_kJ_per_mol": {"ωB97M-V": -340.5, "PBE0-D3(BJ)": -339.9, "r²SCAN-D4": -334.1, "LC-ωPBE-D3(BJ)": -342.5, "ωB97M-V in C-PCM": -332.3}, "energy_without_thermal_terms_by_ωB97M-V_kJ_per_mol": -394.8, "centre": "Ge1", "centre's_charge": 0.83, "centre's_neighbours": [{"atoms": "Ge1–H2", "group": "H(O), which leaves", "length_ang": 2.418, "bond_order": 0, "charge": 0.38}, {"atoms": "Ge1–O3", "group": "OH", "length_ang": 1.835, "bond_order": 0.7, "charge": -0.81, "hydrogen_bonds_accepted": 2}, {"atoms": "Ge1–H11", "group": "H", "length_ang": 1.536, "bond_order": 0.94, "charge": -0.1}, {"atoms": "Ge1–H12", "group": "H", "length_ang": 1.532, "bond_order": 0.96, "charge": -0.1}, {"atoms": "Ge1–H13", "group": "H", "length_ang": 1.535, "bond_order": 0.94, "charge": -0.1}]}], "barrier": {"at_25_C_kJ_per_mol": {"ωB97M-V": 136.0, "PBE0-D3(BJ)": 105.0, "r²SCAN-D4": 71.7, "LC-ωPBE-D3(BJ)": 156.6, "ωB97M-V in C-PCM": 146.8}, "range_over_the_methods_kJ_per_mol": 84.9, "that_range_as_percent_of_ωB97M-V's_barrier": 62, "by_ωB97M-V_it_runs": "from the separate reactants to saddle 1", "its_parts_by_ωB97M-V_kJ_per_mol": {"energy_in_a_vacuum": 114.0, "the_continuum": -11.7, "zero_point_energy": -4.7, "thermal_enthalpy": 2.1, "minus_T_times_entropy": 36.3}, "the_same_rise_by_the_structures'_B3LYP-D4_kJ_per_mol": 93.8}, "rates": [{"celsius": 25, "barrier_by_ωB97M-V_kJ_per_mol": 136.0, "log10_of_the_rate_per_second_with_1_mol_per_L_of_etchant": {"ωB97M-V": -11.0, "PBE0-D3(BJ)": -5.6, "r²SCAN-D4": 0.2, "LC-ωPBE-D3(BJ)": -14.6, "ωB97M-V in C-PCM": -12.9}, "log10_of_the_dilute_rate_constant_from_the_separate_reactants_by_ωB97M-V_L_per_mol_s": -11.0}, {"celsius": 80, "barrier_by_ωB97M-V_kJ_per_mol": 143.2, "log10_of_the_rate_per_second_with_1_mol_per_L_of_etchant": {"ωB97M-V": -8.3, "PBE0-D3(BJ)": -3.7, "r²SCAN-D4": 1.2, "LC-ωPBE-D3(BJ)": -11.4, "ωB97M-V in C-PCM": -9.9}}], "net_reaction": {"about": "That bond's reaction with the neutral reagent, between separate molecules in the continuum with no explicit water, each at 1 mol/L but for water, which is pure. The path's own products may differ from these, as by taking up water. Against eight measured equilibria, ωB97M-V's net reactions are 28 kJ/mol (109%) too favourable for the four in which HF replaces a borate's OH, and 6 (47%) off on average for the rest.", "smiles": "CC(=O)OO + [GeH4] >> CC(=O)O + [OH][GeH3]", "free_energy_at_25_C_kJ_per_mol": {"ωB97M-V": -359.3, "PBE0-D3(BJ)": -352.1, "r²SCAN-D4": -344.9, "LC-ωPBE-D3(BJ)": -361.1, "CCSD(T)": -366.3, "ωB97M-V in C-PCM": -349.6}, "energy_without_thermal_terms_by_ωB97M-V_kJ_per_mol": -366.9}, "starts_in_the_search": 8019, "doubts": ["Some of these results are doubtful; see the notes after them."], "series": ["Ge–H, with H or SiH₃ on the centre, in which what changes is the number of SiH₃ groups on the centre", "Ge–H, with H or GeH₃ on the centre, in which what changes is the number of GeH₃ groups on the centre", "GeH₃–H with each etchant"], "structures_ang": {"the separate cluster": ["Ge 0.000 0.000 -0.001", "H 1.130 0.026 -1.045", "H -1.244 -0.674 -0.605", "H -0.348 1.440 0.415", "H 0.462 -0.792 1.236"], "the reactants' complex": ["Ge 1.944 1.302 -0.710", "H 1.018 0.630 -1.736", "O -1.748 -1.614 -0.337", "O -1.857 -0.414 -1.108", "C -1.860 0.706 -0.353", "C -2.022 1.922 -1.213", "O -1.749 0.705 0.856", "O -0.483 -1.049 2.645", "O 1.869 -1.827 1.498", "O 0.697 -2.340 -0.888", "H 2.304 2.718 -1.197", "H 3.231 0.472 -0.560", "H 1.233 1.392 0.649", "H -0.798 -1.906 -0.559", "H -1.158 2.581 -1.035", "H -2.090 1.670 -2.278", "H -2.930 2.453 -0.892", "H -0.966 -0.507 1.984", "H -0.401 -0.478 3.424", "H 1.061 -1.493 1.966", "H 2.459 -1.060 1.436", "H 1.047 -1.715 -1.542", "H 1.201 -2.146 -0.052"], "saddle 1": ["Ge -0.764 -0.361 3.116", "H -1.135 -0.439 1.518", "O -1.115 -0.693 0.180", "O -1.207 -0.970 -1.550", "C -0.960 0.110 -2.238", "C -1.139 -0.098 -3.728", "O -0.625 1.200 -1.772", "O 1.317 -1.691 0.222", "O 2.548 0.534 1.147", "O 0.501 2.229 0.519", "H -0.431 1.113 3.387", "H 0.430 -1.292 3.352", "H -2.033 -0.825 3.847", "H -0.188 -1.116 0.216", "H -0.221 0.233 -4.236", "H -1.969 0.545 -4.061", "H -1.357 -1.142 -3.984", "H 1.407 -2.390 0.888", "H 1.848 -0.927 0.572", "H 3.331 0.809 0.647", "H 1.846 1.197 0.919", "H 0.031 1.789 -0.227", "H -0.116 2.184 1.265"], "the products' complex": ["Ge -2.493 1.223 -1.405", "H -1.313 -0.319 0.035", "O -1.090 0.224 -0.771", "O 0.870 0.583 2.005", "C 1.469 1.298 1.203", "C 2.712 2.065 1.551", "O 1.080 1.464 -0.048", "O 0.050 -1.844 -2.153", "O -1.201 -1.220 1.485", "O 0.063 -3.322 0.176", "H -2.966 2.129 -0.259", "H -1.871 2.004 -2.567", "H -3.581 0.238 -1.858", "H 0.224 0.962 -0.277", "H 2.534 3.140 1.387", "H 2.998 1.887 2.594", "H 3.529 1.762 0.878", "H 0.939 -1.580 -2.435", "H -0.343 -1.033 -1.745", "H -0.456 -0.639 1.756", "H -0.770 -2.025 1.111", "H 0.087 -2.878 -0.708", "H -0.473 -4.119 0.045"]}, "notes_on_the_results": {"doubts": ["The structures' own method gives a barrier 42 kJ/mol lower, so ωB97M-V's own saddle may lie elsewhere."]}, "run_times": ["search by a learned potential (OrbMol-v2) plus a model of solvation, 2 runs (18 to 23 atoms): 634 to 1,067 s each on 16 vCPUs (AMD EPYC).", "convergence of saddles, with the descents to their ends, by B3LYP-D4 in C-PCM water, in PySCF (23 atoms): 696 s on 8 vCPUs (AMD EPYC).", "relaxation of the lowest candidates by B3LYP-D4 in C-PCM water, in PySCF, 2 runs (23 atoms): 307 to 343 s each on 8 vCPUs (AMD EPYC).", "vibrations by B3LYP-D4 in C-PCM water, in PySCF, 4 runs (18 to 23 atoms): 214 to 669 s each on 16 vCPUs (AMD EPYC).", "search by a learned potential (OrbMol-v2) plus a model of solvation, 4 runs (5 to 9 atoms): 14 to 279 s each on 4 vCPUs (AMD EPYC).", "relaxation of the lowest candidates by B3LYP-D4 in C-PCM water, in PySCF, 5 runs (5 to 18 atoms): 22 to 246 s each on 4 vCPUs (AMD EPYC).", "vibrations by B3LYP-D4 in C-PCM water, in PySCF, 4 runs (5 to 9 atoms): 17 to 58 s each on 4 vCPUs (AMD EPYC).", "def2-TZVPD single points in PySCF, in four functionals in SMD water, and in ωB97M-V also in C-PCM and a vacuum, 8 runs (5 to 23 atoms): 25 to 633 s each on 4 vCPUs (AMD EPYC, Intel Xeon)."]}